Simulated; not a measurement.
{"formula": "Cu2MgSiS4", "space_group": "Pmn2_1", "property": "relaxed structure and ground state", "method": {"name": "LAK", "program": "VASP 6.6.1", "in_general": "The crystal is relaxed with density functional theory in VASP, a plane-wave PAW code, using LAK, a meta-GGA functional, with spin. DFT starts from a learned potential's guess (PET-MAD or PET-OMat) where that lies near the starting structure, and from the starting structure too where the guess goes far. A few collinear magnetic orders are tried wherever a moment survives, and the relaxation keeps the starting symmetry unless such an order lowers it. All this is at 0 K, for perfectly ordered crystals, without zero-point energy, spin–orbit coupling, a Hubbard U or long-range dispersion forces. VASP gives the energies, forces and stresses, and our own optimiser moves the atoms and the cell, with the stress corrected for the finite cutoff."}, "structure": {"cell": {"a": 7.59, "b": 6.521, "c": 6.244}, "sites": [["Cu", "4b", 0.2492, 0.175, 0], ["Mg", "2a", 0, 0.3445, 0.4905], ["Si", "2a", 0, 0.6758, 0.9919], ["S", "2a", 0, 0.3634, 0.8855], ["S", "2a", 0, 0.6878, 0.3353], ["S", "4b", 0.2283, 0.8337, 0.8729]], "relaxed_in": "LAK", "starting_structure": "a measured one from the Crystallography Open Database", "before_relaxation": {"space_group": "Pmn2_1", "cell": {"a": 7.563, "b": 6.448, "c": 6.179}, "sites": [["Cu", "4b", 0.2474, 0.1775, 0], ["Mg", "2a", 0, 0.3456, 0.4927], ["Si", "2a", 0, 0.6773, 0.9934], ["S", "2a", 0, 0.3632, 0.8857], ["S", "2a", 0, 0.6917, 0.3361], ["S", "4b", 0.2286, 0.8357, 0.8725]]}}, "values": {"volume_Å3_per_atom": 19.32, "density_g_per_cm3": 3.31, "formation_energy_eV_per_atom": -0.876, "band_gap_eV": 2.33, "least_direct_gap_eV": 2.33, "magnetic_order": "none"}, "measured": ["Measured at an unlisted temperature: a = 7.563 Å, b = 6.448 Å and c = 6.179 Å (Liu et al., Journal of Solid State Chemistry, 2013; COD 1562593). The relaxed volume is 2.6% larger. In the measured cell, the relaxed fractional coordinates put every atom within 0.03 Å of its measured place."], "notes_on_the_results": {"notes": ["Relaxed Cu₂MgSiS₄: space group Pmn2_1, 16 atoms in the primitive cell, 19.32 Å³ per atom, 3.31 g/cm³", "Neighbours: Cu has 4 S (2 at 2.34 and 2 at 2.37 Å) [CuS₄ tetrahedron, angles 105 to 113°]. Mg has 4 S (1 at 2.44, 1 at 2.47 and 2 at 2.48 Å) [MgS₄ tetrahedron]. Si has 4 S (1 at 2.14 and 3 at 2.15 Å) [SiS₄ tetrahedron]. S1 has 1 Si at 2.14 Å, 2 Cu at 2.37 Å and 1 Mg at 2.47 Å. S2 has 1 Si at 2.15 Å, 2 Cu at 2.34 Å and 1 Mg at 2.44 Å. S3 has 1 Si at 2.15 Å, 2 Cu at 2.34 and 2.37 Å and 1 Mg at 2.48 Å. The shortest Cu–Mg distance is 3.67 Å, Cu–Si 3.74 Å, Cu–Cu 3.78 Å and Mg–Si 3.79 Å.", "Formation energy: −0.876 eV per atom, from fcc Cu (space group Fm-3m), hcp Mg (space group P6_3/mmc), Si (space group Fd-3m) and orthorhombic S₈ (space group Fddd).", "Magnetism: no moments survive from a start with parallel spins.", "Band gap (LAK): 2.33 eV, direct, at Γ."]}, "run_times": {"this_calculation": ["VASP, LAK single point, 2 runs (16 atoms): 5.2 min (3×3×3 k-mesh, spin-polarised, light settings) and 5.2 min (72 k-points) on 4 vCPUs (AMD EPYC).", "The learned potential PET-OMat, finite-difference Hessian to precondition DFT's relaxation (16 atoms): 12 s on 4 vCPUs (AMD EPYC).", "VASP, LAK relaxation (16 atoms, 3×3×3 k-mesh, 9 steps): 8.9 min on 16 vCPUs (AMD EPYC).", "VASP, LAK single point with band energies (16 atoms, 36 k-points, bands at 66 k-points): 5.1 min on 16 vCPUs (AMD EPYC).", "Together these used 4.4 vCPU-hours."]}}